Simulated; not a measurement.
{"formula": "Ru2GeP", "space_group": "P2_1/c", "property": "orbital make-up of the electronic states", "method": {"name": "r²SCAN, with Löwdin's projections of the states", "program": "our DFT code", "known_error": "In our tests on 61 crystals, our DFT code and VASP agreed within 0.05 eV on a centre and 1 point on a share nine times in ten, but another choice of orbitals often changes a share by 10 to 60% of itself, and typically moves a centre by 0.1 eV, or by 0.3 for an early metal's d and 0.7 for a metal's p."}, "notes": ["Our DFT code projects the states on free atoms' orbitals, made orthogonal by Löwdin's method, and our own script averages over energy, so counts and shares are approximate.", "A shell's centre is the mean energy of the middle 80% of its filled states, over all its element's atoms, and its marks are the means around their 10% and 90% points. Its count includes its share of the bonds, so a formally empty shell has one too.", "Energies are from the Fermi level, and states are counted down to −12 eV, or −17 for Ge 4s, Ge 4p and P 3p. A shell may have gaps between its marks, so its centre is a mean and needn't be a level. Weight in a distant band can pull a mark far out, and the centre too.", "Densities of states are of both spins, and are converged to about 5%, except beside narrow peaks and in dips. Those at the Fermi level are averaged over about 0.1 eV, so beside a steep edge they take in its tail.", "The rest of the states lies in shells that aren't named, such as most elements' outer s, or in no orbital, as between the atoms. Most metals' empty p shells aren't projected on, so their neighbours' counts and shares take in part of that weight."], "values": {"filled_shells": {"Ru 4d": {"electrons_per_atom": 7.4, "centre_eV": -2.78, "lower_mark_eV": -6.0, "upper_mark_eV": -0.6}, "Ge 4s": {"electrons_per_atom": 1.3, "centre_eV": -9.11, "lower_mark_eV": -11.2, "upper_mark_eV": -4.6}, "Ge 4p": {"electrons_per_atom": 2.6, "centre_eV": -3.86, "lower_mark_eV": -8.0, "upper_mark_eV": -1.3}, "P 3p": {"electrons_per_atom": 3.3, "centre_eV": -4.98, "lower_mark_eV": -7.5, "upper_mark_eV": -1.9}}, "states_at_the_fermi_level_per_eV_per_atom": 0.28, "mean_states_per_eV_per_atom_in_ranges_from_the_fermi_level": {"−1.5 to 0 eV": 0.79, "−0.3 to 0 eV": 0.62, "0 to 0.3 eV": 0.24, "0 to 1.5 eV": 0.34}, "shares_at_the_fermi_level_percent": {"Ru 4d": 75, "P 3p": 9, "Ge 4p": 9, "Ge 4s": 1, "the rest": 5}, "states_at_the_fermi_level_per_eV_per_atom_of_its_element": {"Ru 4d": 0.43, "Ge 4s": 0.014, "Ge 4p": 0.1, "P 3p": 0.1}}, "structure": {"cell": {"a": 6.249, "b": 6.284, "c": 5.704, "beta": 90.06}, "sites": [["Ru", "4e", 0.1005, 0.2061, 0.491], ["Ru", "4e", 0.3521, 0.6985, 0.011], ["Ge", "4e", 0.3769, 0.0662, 0.1877], ["P", "4e", 0.1275, 0.5542, 0.3055]], "relaxed_in": "r²SCAN", "starting_structure": "a calculated one from the Alexandria database"}, "ground_state": {"method": "r²SCAN", "program": "our DFT code", "energy_above_hull_meV_per_atom": 0, "magnetic_order": "none"}, "notes_on_the_results": {"notes": ["Within 1.5 eV of the Fermi level the density of states, per eV and atom and averaged over about 0.1 eV, is highest (0.97) at −0.90 eV. Within 1.5 eV of the Fermi level it is lowest (0.22) at +0.10 eV."]}, "run_times": {"this_property": ["Our DFT code, r²SCAN single point with density of states (16 atoms, 6×6×6 k-mesh, 1,452-point k-mesh for the density of states): 74 s on 16 vCPUs (AMD EPYC)."]}}